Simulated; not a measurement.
{"formula": "Ba6Au2AsI3", "space_group": "C2/m", "property": "magnetic ground state among collinear orders", "method": {"name": "r²SCAN+rVV10", "program": "dft", "known_error": "On insulators without a U in our tests, it told rightly whether a magnet has a net moment or is an antiferromagnet in 124 of 135, missed measured ordered moments by 0.4 μB on average, and gave an order to 9 of 22 that really have none. Its competing phases and elements may have used any of our builds. Put on one zero, their energies agreed within 0.13 meV per atom in nine of ten, but about one magnetic run in fifty ended in another state."}, "notes": ["The moments are spins alone, and a site's is that within a sphere whose radius is about 0.4 of its atom's shortest bond.", "A label such as Ba2 counts that element's sites, in the structure's order.", "The values leave out spin–orbit coupling.", "With spin–orbit coupling a gap in r²SCAN+rVV10 is usually too narrow, so it needn't be nearer the real one than the gap without."], "caution": "Some of these results are doubtful; see the notes after them.", "structure": {"cell": {"a": 8.156, "b": 14.363, "c": 8.824, "beta": 107.19}, "sites": [["Ba", "4i", 0.2528, 0, 0.7837], ["Ba", "8j", 0.2401, 0.163, 0.2069], ["Au", "4g", 0, 0.3345, 0], ["As", "2a", 0, 0, 0], ["I", "2d", 0, 0.5, 0.5], ["I", "4h", 0, 0.1678, 0.5]], "relaxed_in": "r²SCAN+rVV10", "starting_structure": "a calculated one from the Alexandria database"}, "values": {"magnetic_order": "antiferromagnetic", "kind_of_order_is_decided_in_this_method": true, "net_moment_μB_per_formula_unit": 0.0, "site_moments_μB": {"Ba2": [0.09, -0.09], "Au": [0.1, -0.1]}, "list_of_orders": [{"order": "parallel spins with another filling of the orbitals", "energy_meV_per_magnetic_atom": -23}, {"order": "the ground state's order", "energy_meV_per_magnetic_atom": -19.2}, {"order": "parallel spins", "energy_meV_per_magnetic_atom": 0}, {"order": "no moments", "energy_meV_per_magnetic_atom": 45}]}, "ground_state": {"method": "r²SCAN+rVV10", "program": "dft", "energy_above_hull_meV_per_atom": 43}, "notes_on_the_results": {"notes": ["By their coarse meshes of k-points, the list's energies can be several meV off.", "Spins are opposed in 1/3 of the Au–Au pairs at 4.75 Å. The spins form (010) layers 2.4 to 4.8 Å apart, two up and two down.", "This is the lowest state found from seven collinear starts. The list's distances and energies, per Au, are from rougher runs with fewer k-points, on the structure relaxed from parallel spins. With the two compared states relaxed and with the full k-points, this state lies 30 meV per Au below the state that is the list's zero. Most of the moment lies outside the spheres of the atoms that count as magnetic, so these energies aren't couplings between those atoms' spins.", "In r²SCAN+rVV10, a gap as narrow as this crystal's is often half the real one, or less."]}}